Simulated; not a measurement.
{"formula": "Rb3TiF7", "space_group": "P4/mbm", "property": "Seebeck coefficient against doping and temperature", "of": {"carriers": "holes"}, "method": {"name": "Boltzmann equation at a constant relaxation time, on HSE06's bands with spin–orbit coupling, as our own script fitted them to its levels and r²SCAN's", "program": "The DFT code and BoltzTraP2 26.3.1", "known_error": "In our only tests with gaps over 1 eV in r²SCAN, on three oxides and TiCoSb, whose gaps reach 2.2 eV, it fell short of all 14 measured coefficients, typically by a third. Our checks add no k-points between the lines that a note describes, so a value can occasionally be off by several times what they show, above all where many bands cross near an edge, as in a supercell."}, "notes": ["Each mass is that of one parabolic band with as many holes and the same conductivity or Seebeck coefficient.", "The values without an axis are for grains of all orientations side by side.", "While one sign of carrier conducts, the coefficient depends on how the relaxation time changes with energy, and not on its length. The second set of values has scattering in proportion to the density of states, which in doped crystals missed measurements by more, nearly always falling short, and sometimes had the wrong sign.", "The highest power factor is sought among the dopings of 10¹⁷ to 10²¹ per cm³ that give the coefficient the carriers' own sign, and leave the Fermi level within 0.5 eV of the gap.", "Doping only moves the Fermi level in the static crystal's bands, which is crude at 10²¹ per cm³. Phonon drag and polarons are left out, and whether the crystal can be so doped or so heated isn't calculated.", "The remaining notes are on the crystal's structure and ground state.", "The gap of a halide in r²SCAN is typically 25 to 35% too narrow, by our tests."], "caution": "Some of these results are doubtful; see the notes after them.", "values": {"net_doping_per_cm3": [1e+18, 1e+19, 1e+20, 1e+21], "seebeck_coefficient_microvolt_per_K": {"300 K": [840, 642, 443, 245], "600 K": [871, 673, 474, 274], "900 K": [881, 683, 484, 284]}, "seebeck_coefficient_with_scattering_by_density_of_states_microvolt_per_K": {"300 K": [834, 636, 438, 247], "600 K": [880, 682, 483, 284], "900 K": [888, 690, 491, 291]}, "seebeck_coefficient_by_axis_microvolt_per_K": {"a": {"300 K": [null, null, null, null], "600 K": [null, null, null, null], "900 K": [null, null, null, null]}, "c": {"300 K": [927, 728, 530, 326], "600 K": [919, 721, 522, 319], "900 K": [913, 714, 515, 314]}}, "conductivity_over_relaxation_time_1e18_per_ohm_m_s": {"300 K": [null, null, null, null], "600 K": [null, null, null, null], "900 K": [null, null, null, null]}, "conductivity_over_relaxation_time_by_axis_1e18_per_ohm_m_s": {"a": {"300 K": [null, null, null, null], "600 K": [null, null, null, null], "900 K": [null, null, null, null]}, "c": {"300 K": [0.0016, 0.016, 0.16, 1.8], "600 K": [0.0023, 0.023, 0.23, 2.4], "900 K": [0.0023, 0.023, 0.23, 2.3]}}, "fermi_level_below_the_valence_band_top_eV": {"300 K": [-0.19, -0.13, -0.07, -0.01], "600 K": [-0.43, -0.31, -0.19, -0.07], "900 K": [-0.68, -0.5, -0.32, -0.14]}, "conductivity_mass_in_electron_masses": {"300 K": [null, null, null, null], "600 K": [null, null, null, null], "900 K": [null, null, null, null]}, "seebeck_mass_in_electron_masses": {"300 K": [15, 15, 15, 14], "600 K": [9.3, 9.3, 9.3, 8.9], "900 K": [6.7, 6.7, 6.7, 6.4]}, "highest_power_factor_over_relaxation_time_1e10_W_per_m_K2_s": {"300 K": null, "600 K": null, "900 K": null}, "doping_at_that_power_factor_per_cm3": {"300 K": null, "600 K": null, "900 K": null}, "seebeck_coefficient_at_that_power_factor_microvolt_per_K": {"300 K": null, "600 K": null, "900 K": null}, "gap_of_these_bands_eV": 5.26}, "structure": {"cell": {"a": 8.075, "c": 5.949}, "sites": [["Rb", "2a", 0, 0, 0], ["Rb", "4h", 0.1898, 0.6898, 0.5], ["Ti", "2d", 0, 0.5, 0], ["F", "2b", 0, 0, 0.5], ["F", "4g", 0.1636, 0.6636, 0], ["F", "8k", 0.3863, 0.8863, 0.2263]], "relaxed_in": "r²SCAN", "starting_structure": "a measured one from the Crystallography Open Database"}, "ground_state": {"method": "r²SCAN", "program": "dft", "energy_above_hull_meV_per_atom": 7, "magnetic_order": "none"}, "notes_on_the_results": {"notes": ["The holes are so heavy that they may hop rather than move in bands, which the calculation assumes.", "The bands are r²SCAN's, corrected by a fit to HSE06's own levels at 28 k-points. Near the edges the fit misses a point that is left out of it by about 2 meV, on average.", "The bands have a gap of 5.26 eV, against a gap of 3.66 eV in r²SCAN with spin–orbit coupling.", "Within 0.3 eV of their top, the valence bands have maxima at Γ (one valley), at Γ (one valley, 0.02 eV lower), at M (one valley, 0.03 eV lower), at M (one valley, 0.06 eV lower) and further off at other points. Valleys with a barrier of under 15 meV between them count as one. Where two bands cross, the interpolation can make the crossing look like a valley.", "The sums count the calculated bands' states within 1.2 eV of the band edges, with BoltzTraP2's limit on the Fermi function's argument (fd._FD_XMAX) set to 60. For the second set, our script finds the mean squared velocity at each energy in bins of 0.005 meV, on up to eight randomly shifted k-meshes.", "BoltzTraP2 interpolated the bands from 120 k-points that symmetry leaves distinct, and misses further points near the edges by about 1 meV. The crystal's lattice planes lie up to 8.1 Å apart, so each k-point near a band edge was put on a line of 20 across the zone, at right angles to those planes. As a check, the sums were repeated with lines of half as many, with other random shifts. That changes the given tables of Seebeck coefficients and conductivities by 2% or less, with a coefficient's size taken as at least 86 μV/K and at most 500. Any that it changes by over 5%, or doesn't give, is null, as is an axis's coefficient wherever its conductivity is. So is any mass or power factor that rests on one, or itself changes by over 10%, or whose best doping isn't settled."]}, "run_times": {"this_property": ["r²SCAN+SOC single point with band energies, 4 runs (22 atoms, 24 k-points): from 12 s (bands at 4 k-points) to 45 s (bands at 28 k-points) on 16 vCPUs (Intel Xeon), summing to 1.7 min.", "Gaussian-process model of a hybrid's correction to the bands, 3 runs: 1 s each on 4 vCPUs (Intel Xeon), summing to 3 s.", "HSE06+SOC single point with band energies, 2 runs (22 atoms, 8 k-points, light settings): 55 s (bands at 5 k-points) and 3.6 min (bands at 18 k-points) on 32 vCPUs (Intel Xeon).", "r²SCAN+SOC single point with band energies, 2 runs (22 atoms, 24 k-points, bands at 51 k-points): 80 to 84 s each on 16 vCPUs (Intel Xeon).", "BoltzTraP2, band interpolation and Boltzmann transport, 2 runs (22 atoms, 12 bands): 16 s (60 irreducible k-points) and 19 s (120 irreducible k-points) on 4 vCPUs (AMD EPYC).", "BoltzTraP2, band interpolation and search for valleys (22 atoms, 12 bands, 24 irreducible k-points): 3 s on 4 vCPUs (AMD EPYC).", "Together these used 3.6 vCPU-hours."]}}